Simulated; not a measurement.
{"formula": "CaTa2O6", "space_group": "Pm-3", "property": "Bader charges", "method": {"name": "r²SCAN, with Bader's analysis of the density", "program": "our DFT code", "known_error": "In our tests on over 100 crystals, our DFT code's and VASP's mean charges of an element differed by 0.01 e in the median, and by about 0.3 e at most, in perchlorates, where our DFT code's match a calculation with all the electrons."}, "notes": ["A Bader charge is not an oxidation state: in a salt it's usually smaller, and in an alloy it also counts how the atoms share the space.", "Our own script averages the atoms' charges, and gives any maximum of the density on a bond between two like atoms of a non-metal or metalloid to those atoms.", "The values leave out spin–orbit coupling.", "The remaining notes are on the crystal's structure and ground state.", "A real form can lie above another if it is made at high pressure or temperature. DFT can also misrank two forms, as r²SCAN puts rutile above anatase, and hcp Co above bcc.", "The gap in r²SCAN is typically 20 to 30% too narrow, by our tests.", "With spin–orbit coupling a gap in r²SCAN is usually too narrow, so it needn't be nearer the real one than the gap without."], "caution": "The crystal's structure or ground state is in some doubt; see the notes after the results.", "structure": {"cell": {"a": 7.781}, "sites": [["Ca", "1a", 0, 0, 0], ["Ca", "3c", 0, 0.5, 0.5], ["Ta", "8i", 0.2508, 0.2508, 0.2508], ["O", "12j", 0, 0.2226, 0.2747], ["O", "12k", 0.5, 0.2895, 0.2173]], "relaxed_in": "r²SCAN", "starting_structure": "a calculated one from the Materials Project"}, "values": {"mean_charges_e": {"Ca": 1.64, "Ta": 3.06, "O": -1.29}, "mean_basin_volumes_Å3": {"Ca": 11.9, "Ta": 8.9, "O": 14.4}}, "ground_state": {"method": "r²SCAN", "program": "our DFT code", "energy_above_hull_meV_per_atom": 87, "magnetic_order": "none"}, "notes_on_the_results": {"notes": ["The remaining notes are on the crystal's structure and ground state.", "The crystal lies 87 meV per atom above another structure of this formula, a measured one (COD 9012587) in space group Pnma.", "The ground state's band edges weren't searched for again with spin–orbit coupling, so its gap with that may be too wide."]}, "run_times": {"this_property": ["Our DFT code, r²SCAN single point with Bader charges (36 atoms, 5×5×5 k-mesh): 11 s on 16 vCPUs (AMD EPYC)."]}}